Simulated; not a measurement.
{"formula": "Eu4As2O", "space_group": "I4/mmm", "property": "surface energy and work function", "of": {"face": "(1 0 3)", "termination": "half a plane of Eu, with As at 1.38 Å beneath it as cut"}, "method": {"name": "r²SCAN+rVV10 on a slab", "program": "dft", "known_error": "In our r²SCAN tests on four faces of Fe and Ni, work functions were 0.25 to 1.0 eV too low, and Fe's mean surface energy matched measurement; other magnets' are untested."}, "notes": ["The slab was started in the crystal's magnetic order, and no other was tried at the face.", "The surface stress is rough: in our test on one face of a metal, it went from 0.8 to 1.9 N/m with the mesh and the thickness.", "The moments are sizes, for each element's outermost atoms, however deep those lie. Each is within a sphere whose radius is about 0.4 of its atom's shortest bond, so a change in that bond at the face changes the value by that alone.", "The cut leaves half of one plane on each side, and a face that ends in a whole plane can have very different values.", "The slab is bare and stoichiometric. A learned potential (PET-OMat) chose its cut and starting positions, from which r²SCAN+rVV10 relaxed it. A reconstruction may have been missed, and no other thickness was tried.", "The remaining notes are on the crystal's structure and ground state.", "r²SCAN can make the volume of a compound of divalent Eu 5% too small."], "caution": "The crystal's structure or ground state is in some doubt; see the notes after the results.", "structure": {"cell": {"a": 4.71, "c": 15.83}, "sites": [["Eu", "4c", 0, 0.5, 0], ["Eu", "4e", 0, 0, 0.1725], ["As", "4e", 0, 0, 0.3647], ["O", "2a", 0, 0, 0]], "relaxed_in": "r²SCAN+rVV10", "starting_structure": "a measured one from the Crystallography Open Database", "slab": {"atoms": 42, "thickness_A": 10.5, "surface_cell": {"a": 9.42, "b": 10.87, "gamma": 102.5}}}, "values": {"surface_energy_J_per_m2": 0.87, "work_function_eV": 2.5, "tensile_surface_stress_averaged_over_directions_N_per_m": 0.6, "outer_atoms_move_out_from_slab_middle_A": {"Eu": {"least": -0.58, "greatest": 0.0}}, "moment_within_spheres_of_topmost_atoms_μB": {"Eu": 6.79}, "their_moment_within_spheres_in_the_crystal_μB": {"Eu": 6.73}}, "ground_state": {"method": "r²SCAN+rVV10", "program": "dft", "energy_above_hull_meV_per_atom": 3, "magnetic_order": "ferromagnetic"}, "notes_on_the_results": {"notes": ["The cut breaks 20.0 Eu–Eu (3.33 to 3.61 Å), 16.0 Eu–As (3.18 to 3.38 Å) and 6.0 Eu–O (2.36 to 2.73 Å) bonds per nm², for the two new faces together.", "The remaining notes are on the crystal's structure and ground state.", "Its volume ends 6% smaller than in the measured structure from which it began, which is beyond the usual error.", "r²SCAN puts europium's filled 4f states too high, which often closes a gap, and then makes its magnetic order unreliable. In that functional the crystal's electrons nearly fill whole bands, so the real one may well be a semiconductor.", "r²SCAN+rVV10 can choose the wrong magnetic order in a metal."]}, "run_times": {"this_property": ["The learned potential PET-OMat, first guess at the structure, which DFT may not use (7 atoms): 7 s on 4 vCPUs (Intel Xeon).", "The learned potential PET-OMat, screening and relaxations of candidate slabs, 3 runs (at most 96 atoms): from 29 s (1 face) to 2.2 min (14 faces) on 16 vCPUs, summing to 3.5 min.", "r²SCAN+rVV10 relaxation in a fixed cell, 4 runs (spin-polarised, cell with vacuum, 5 steps): from 39 s (14 atoms, 64 k-points) to 6.3 min (42 atoms, 24 k-points) on 16 vCPUs, summing to 15 min.", "r²SCAN+rVV10 single point, 8 runs (spin-polarised): from 40 s (7 atoms, 1,296 k-points) to 7.8 min (42 atoms, 48 k-points, cell with vacuum) on 16 vCPUs, summing to 24 min.", "Together these used 11 vCPU-hours.", "These runs were for 4 cuts of its faces together."]}}